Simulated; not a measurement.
{"material": "amorphous SiO₂/largely crystalline HfO₂ with an oxide layer of 75% Ge and 25% Al", "family": "dipole layers between amorphous silica and largely crystalline hafnia", "design": {"dopant": "Ge", "codopant": "Al", "share": 25}, "added_cations_1e14_per_cm2": {"Al": 1.81, "Ge": 5.44}, "method": "Learned potentials made this structure. NEP89 quenched the two films, and PET-MAD relaxed them, and then, with every mass set to 25 u, melted the middle of the stack at 5000 K, held it at 3200 K for 4.5 ps, cooled it to 1400 K in 9 ps and then to 100 K, and relaxed it. r²SCAN at 500 eV (PAW, Γ point, dipole correction) then relaxed it for up to 12 steps, towards 0.12 eV/Å. Atoms tagged 0 stayed where the potentials put them, and those tagged 2 moved as one body. The undoped stacks' and crystalline oxides' values were calculated beforehand in the DFT code, with the same PAW files. A threshold shift is the vacuum step of a blank, which is the same stack with a layer of HfO₂, less this stack's.", "check_against_measurements": "This method missed its check: for six elements, differences between mean shifts were 0.32 V off, where 0.25 was allowed and predicting no change gives 0.44. That supports a large change's direction, and not its size. The other quantities are unchecked. Measured with Al alone, in other stacks: +40 mV for each 10¹⁴/cm² (Suarez-Segovia et al., IEEE Electron Device Letters), and +0.12 V for 0.56 nm of its oxide (Zheng et al., IEEE Transactions on Electron Devices, 2022). No measured shift was compared for Ge.", "limits": "There is no silicon channel, gate metal or fixed charge, and the layer was put at the interface by hand. The potentials have no explicit long-range electrostatics. PET-MAD's energies favour large dipoles more than r²SCAN's do, so it probably exaggerates differences between layers. The slab's free faces can set its gap. The melt's height is fixed by an assumed volume for each oxide, which the added thickness mostly repeats.", "note": "This is one small glass. Its step scatters from glass to glass by 0.6 to 1.2 V, depending on the layer, so only the mean of many is a prediction. A state's shares are as the DFT code divides it among the atoms, and another division would give other shares.", "zero_of_the_shifts": "The blank only adds HfO₂ to HfO₂, which should shift nothing, yet its vacuum step lies 0.26 ± 0.05 V from that of the stack with no layer, for an unknown cause. So the zero of these shifts is unsure by about that much, and those from the blank were mostly more negative than the measured ones.", "threshold_shift_of_all_cells_V": {"mean": 0.017, "standard_error": 0.077, "cells": 126, "mean_from_the_stack_with_no_layer": 0.277}, "r2SCAN": {"vacuum_step_hafnia_less_silica_eV": -1.836, "slab_gap_eV": 3.937, "highest_filled_state_shares": {"O": 0.95, "Si": 0.0, "Hf": 0.05, "Al": 0.0, "Ge": 0.0}, "lowest_empty_state_shares": {"O": 0.57, "Si": 0.01, "Hf": 0.15, "Al": 0.01, "Ge": 0.27}, "threshold_shift_V": -0.088, "largest_force_left_eV_per_angstrom": 0.062, "dopants": {"Al": {"effective_coordination_number": 3.87, "oxygen_bond_angstrom": 1.761, "share_of_its_oxygens_on_Si": 0.25, "share_of_its_oxygens_on_Hf": 0.62}, "Ge": {"effective_coordination_number": 3.96, "oxygen_bond_angstrom": 1.748, "share_of_its_oxygens_on_Si": 0.24, "share_of_its_oxygens_on_Hf": 0.62}}, "Si_O_Si_bridges": 44, "oxygens_on_one_Si": 8, "O_O_bonds": 0}, "structure_from_the_learned_potentials": {"cell_angstrom": [10.5, 10.5, 29.0], "elements": "O O O O O Si O Si O O O O Si O Si O Si O Si O O O O Si O Si Si Si O Si O O O Si O Si Si O Si Si O O Si O O Si O Si O O O O O O O Si Si O O O O Si O O O O O O Si O O Si O O O O Hf O Hf Hf Hf Hf O O O O O O O Hf O O O O O O Hf O Hf Hf O O O O O O Hf O O O O Hf O Hf O O O Hf O Hf O O O O Hf O O O O O Hf Hf Hf O O Hf Hf O O Hf O Hf Hf Hf Al O Ge O O O O Ge Ge O O O O O Ge O O O O Al Ge Ge O", "tags": "11101000101010011001111111101001000111111101001000110011101000000100001011211122222121222121112122121111212211212121222222112212221211111211211211111111111111111111111", "positions_angstrom": [[3.908, 2.012, 10.05], [2.959, 7.788, 9.953], [6.569, 5.811, 12.444], [7.817, 4.798, 8.015], [1.758, 5.109, 10.532], [1.522, 1.25, 6.264], [5.402, 3.393, 7.758], [4.64, 0.647, 6.395], [7.359, 0.525, 10.896], [2.52, 8.545, 5.444], [4.217, 4.755, 9.775], [1.077, 5.396, 6.745], [4.232, 0.565, 9.391], [9.558, 6.74, 7.976], [8.636, 4.002, 6.859], [9.408, 1.036, 9.304], [3.946, 7.7, 11.256], [3.071, 0.876, 6.15], [10.462, 2.067, 8.618], [3.632, 0.3, 17.99], [3.248, 8.705, 12.332], [7.417, 6.466, 9.813], [5.258, 1.601, 12.264], [0.364, 4.316, 10.64], [0.663, 2.023, 14.007], [1.806, 8.519, 13.066], [6.005, 0.242, 11.721], [1.106, 8.886, 6.162], [0.095, 4.16, 12.232], [4.436, 5.568, 5.763], [0.708, 10.421, 5.701], [0.583, 2.92, 9.85], [4.964, 9.688, 5.762], [10.241, 6.297, 6.557], [1.336, 2.779, 5.659], [9.589, 8.501, 12.232], [3.263, 4.933, 11.067], [9.671, 9.764, 11.228], [3.855, 2.165, 11.679], [8.956, 0.648, 10.818], [3.664, 6.235, 11.92], [9.648, 5.126, 9.98], [2.011, 4.146, 6.291], [9.349, 1.775, 11.88], [1.316, 8.785, 7.788], [4.153, 4.334, 8.243], [2.581, 1.343, 12.234], [5.995, 3.208, 6.234], [0.04, 7.7, 5.779], [4.352, 5.691, 7.384], [0.592, 7.821, 12.207], [2.068, 7.736, 14.469], [7.597, 3.036, 6.128], [9.241, 5.176, 5.889], [2.835, 10.291, 9.2], [1.838, 0.963, 13.605], [6.944, 6.899, 11.31], [9.753, 3.099, 7.6], [5.556, 7.754, 11.057], [5.626, 4.54, 5.369], [3.855, 8.33, 7.683], [4.02, 8.399, 6.053], [4.667, 7.1, 5.317], [5.421, 1.825, 5.63], [1.115, 1.322, 7.809], [5.02, 10.213, 10.525], [2.792, 3.655, 7.644], [5.012, 0.698, 7.98], [2.661, 8.774, 8.705], [3.067, 4.83, 5.249], [3.561, 3.696, 12.05], [8.626, 5.834, 8.945], [5.38, 4.095, 14.618], [9.197, 2.555, 17.147], [2.273, 2.052, 23.75], [2.601, 4.112, 18.327], [3.832, 5.998, 18.723], [2.756, 6.412, 16.913], [7.523, 8.45, 23.323], [2.271, 5.864, 22.227], [0.522, 8.451, 23.325], [0.523, 3.2, 23.325], [7.523, 6.977, 21.934], [7.518, 0.332, 17.872], [0.522, 9.702, 21.74], [7.385, 7.956, 18.165], [0.523, 1.729, 21.935], [5.774, 7.305, 23.749], [0.523, 4.452, 21.742], [6.042, 7.54, 16.669], [9.27, 9.744, 23.696], [5.198, 5.314, 17.28], [2.359, 5.83, 20.139], [5.029, 9.15, 15.891], [9.272, 2.052, 23.748], [9.232, 0.339, 20.104], [4.023, 8.45, 23.326], [7.522, 1.727, 21.934], [3.883, 9.523, 19.525], [5.772, 5.864, 22.227], [10.232, 4.941, 15.665], [2.331, 0.594, 20.091], [5.648, 5.638, 19.956], [7.199, 6.036, 15.346], [2.272, 7.303, 23.751], [0.74, 2.734, 19.385], [5.772, 0.614, 22.224], [9.272, 7.303, 23.75], [4.645, 7.846, 18.376], [6.853, 3.141, 16.632], [4.02, 4.45, 21.744], [7.677, 9.656, 19.527], [7.522, 9.701, 21.739], [9.329, 6.937, 18.136], [4.02, 9.7, 21.741], [1.323, 2.501, 16.623], [2.27, 9.745, 23.699], [2.272, 0.615, 22.225], [0.523, 6.978, 21.936], [9.272, 0.615, 22.224], [5.772, 2.054, 23.749], [5.772, 4.496, 23.701], [9.643, 0.276, 15.633], [9.283, 5.553, 20.061], [7.522, 3.199, 23.325], [4.023, 1.728, 21.936], [7.212, 2.836, 19.287], [4.022, 6.976, 21.939], [7.52, 4.451, 21.742], [2.269, 4.495, 23.702], [7.386, 4.749, 19.614], [9.273, 5.864, 22.226], [4.298, 0.617, 16.095], [2.872, 0.857, 14.832], [5.79, 10.262, 19.991], [0.573, 9.77, 19.657], [1.469, 4.632, 16.499], [9.272, 4.493, 23.698], [9.563, 8.401, 19.473], [2.323, 2.001, 18.45], [5.773, 9.745, 23.698], [0.792, 4.638, 19.679], [8.381, 4.44, 15.777], [4.022, 3.199, 23.326], [6.29, 9.85, 14.676], [9.922, 8.006, 16.57], [3.128, 6.55, 15.151], [2.122, 8.553, 19.466], [8.294, 7.653, 11.819], [8.602, 3.32, 14.159], [1.232, 9.986, 13.419], [9.191, 9.078, 15.453], [9.883, 2.847, 13.109], [0.774, 0.436, 17.94], [9.348, 8.872, 13.775], [4.174, 2.553, 16.924], [2.566, 4.92, 14.872], [8.103, 5.306, 17.782], [5.212, 3.81, 16.299], [6.253, 9.755, 12.964], [7.436, 8.841, 15.57], [5.991, 0.953, 15.245], [4.833, 6.806, 14.829], [5.98, 5.641, 14.049], [10.445, 1.367, 16.705], [7.613, 2.03, 17.81], [0.421, 5.679, 18.017]]}, "structure_after_r2SCAN": {"cell_angstrom": [10.5, 10.5, 29.0], "elements": "O O O O O Si O Si O O O O Si O Si O Si O Si O O O O Si O Si Si Si O Si O O O Si O Si Si O Si Si O O Si O O Si O Si O O O O O O O Si Si O O O O Si O O O O O O Si O O Si O O O O Hf O Hf Hf Hf Hf O O O O O O O Hf O O O O O O Hf O Hf Hf O O O O O O Hf O O O O Hf O Hf O O O Hf O Hf O O O O Hf O O O O O Hf Hf Hf O O Hf Hf O O Hf O Hf Hf Hf Al O Ge O O O O Ge Ge O O O O O Ge O O O O Al Ge Ge O", "tags": "11101000101010011001111111101001000111111101001000110011101000000100001011211122222121222121112122121111212211212121222222112212221211111211211211111111111111111111111", "positions_angstrom": [[3.887, 2.038, 10.031], [2.96, 7.798, 9.957], [6.61, 5.882, 12.447], [7.817, 4.798, 8.015], [1.762, 5.135, 10.525], [1.522, 1.25, 6.264], [5.402, 3.393, 7.758], [4.64, 0.647, 6.395], [7.396, 0.499, 10.905], [2.52, 8.545, 5.444], [4.223, 4.773, 9.774], [1.077, 5.396, 6.745], [4.222, 0.587, 9.384], [9.558, 6.74, 7.976], [8.636, 4.002, 6.859], [9.393, 1.072, 9.311], [3.954, 7.73, 11.253], [3.071, 0.876, 6.15], [10.462, 2.067, 8.618], [3.815, 0.485, 18.014], [3.254, 8.745, 12.317], [7.454, 6.519, 9.822], [5.326, 1.697, 12.202], [0.376, 4.324, 10.62], [0.729, 2.097, 14.016], [1.836, 8.591, 13.099], [6.02, 0.293, 11.709], [1.106, 8.886, 6.162], [0.1, 4.158, 12.207], [4.436, 5.568, 5.763], [0.708, 10.421, 5.701], [0.597, 2.922, 9.845], [4.964, 9.688, 5.762], [10.241, 6.297, 6.557], [1.336, 2.779, 5.659], [9.605, 8.582, 12.233], [3.269, 4.969, 11.062], [9.741, 9.757, 11.138], [3.889, 2.214, 11.659], [8.988, 0.648, 10.821], [3.676, 6.269, 11.917], [9.641, 5.116, 9.976], [2.011, 4.146, 6.291], [9.374, 1.716, 11.95], [1.316, 8.785, 7.788], [4.153, 4.334, 8.243], [2.66, 1.363, 12.263], [5.995, 3.208, 6.234], [0.04, 7.7, 5.779], [4.352, 5.691, 7.384], [0.583, 7.861, 12.328], [2.154, 7.876, 14.523], [7.597, 3.036, 6.128], [9.241, 5.176, 5.889], [2.838, 10.291, 9.202], [1.896, 1.027, 13.632], [6.97, 6.962, 11.308], [9.753, 3.099, 7.6], [5.566, 7.795, 11.052], [5.626, 4.54, 5.369], [3.855, 8.33, 7.683], [4.02, 8.399, 6.053], [4.667, 7.1, 5.317], [5.421, 1.825, 5.63], [1.115, 1.322, 7.809], [5.024, 10.263, 10.526], [2.792, 3.655, 7.644], [5.012, 0.698, 7.98], [2.661, 8.774, 8.705], [3.067, 4.83, 5.249], [3.564, 3.733, 12.044], [8.626, 5.834, 8.945], [5.486, 4.245, 14.637], [9.325, 2.71, 17.159], [2.462, 2.234, 23.758], [2.743, 4.296, 18.327], [3.987, 6.182, 18.74], [2.905, 6.61, 16.94], [7.711, 8.632, 23.331], [2.46, 6.045, 22.236], [0.711, 8.633, 23.334], [0.711, 3.381, 23.333], [7.711, 7.158, 21.943], [7.666, 0.499, 17.89], [0.71, 9.883, 21.749], [7.542, 8.122, 18.178], [0.712, 1.91, 21.944], [5.962, 7.487, 23.757], [0.712, 4.633, 21.751], [6.173, 7.714, 16.694], [9.459, 9.926, 23.705], [5.321, 5.458, 17.301], [2.524, 6.005, 20.148], [5.115, 9.3, 15.921], [9.46, 2.234, 23.757], [9.414, 0.506, 20.11], [4.212, 8.631, 23.334], [7.71, 1.909, 21.943], [4.072, 9.72, 19.533], [5.96, 6.045, 22.235], [10.346, 5.061, 15.674], [2.506, 0.787, 20.1], [5.832, 5.838, 19.969], [7.323, 6.176, 15.343], [2.46, 7.485, 23.76], [0.907, 2.923, 19.406], [5.96, 0.796, 22.233], [9.461, 7.485, 23.759], [4.818, 8.026, 18.394], [6.961, 3.281, 16.641], [4.209, 4.631, 21.752], [7.866, 9.825, 19.532], [7.71, 9.882, 21.748], [9.476, 7.108, 18.089], [4.209, 9.881, 21.75], [1.439, 2.686, 16.633], [2.458, 9.926, 23.708], [2.46, 0.796, 22.234], [0.711, 7.16, 21.944], [9.461, 0.797, 22.232], [5.961, 2.236, 23.758], [5.96, 4.677, 23.71], [9.751, 0.414, 15.688], [9.451, 5.752, 20.065], [7.711, 3.381, 23.334], [4.211, 1.909, 21.944], [7.36, 3.023, 19.295], [4.21, 7.158, 21.947], [7.708, 4.632, 21.75], [2.458, 4.676, 23.71], [7.557, 4.932, 19.622], [9.461, 6.046, 22.235], [4.391, 0.769, 16.091], [2.905, 0.934, 14.878], [5.983, 10.439, 20.011], [0.77, 9.946, 19.668], [1.592, 4.802, 16.503], [9.46, 4.675, 23.707], [9.777, 8.59, 19.389], [2.473, 2.19, 18.449], [5.961, 9.927, 23.707], [0.946, 4.831, 19.683], [8.498, 4.571, 15.772], [4.211, 3.381, 23.335], [6.347, 9.978, 14.672], [9.995, 8.096, 16.449], [3.258, 6.724, 15.185], [2.326, 8.741, 19.502], [8.309, 7.719, 11.853], [8.684, 3.393, 14.189], [1.269, 10.06, 13.441], [9.27, 9.244, 15.406], [9.916, 2.857, 13.113], [0.943, 0.611, 17.943], [9.289, 9.172, 13.702], [4.275, 2.706, 16.916], [2.704, 5.094, 14.898], [8.248, 5.464, 17.781], [5.321, 3.963, 16.314], [6.205, 9.821, 12.973], [7.519, 9.008, 15.582], [6.066, 1.093, 15.214], [4.957, 6.974, 14.842], [6.081, 5.787, 14.072], [10.58, 1.53, 16.713], [7.741, 2.199, 17.824], [0.576, 5.866, 18.008]]}, "run_times": ["melt and quench of 2 cells with the learned potential PET-MAD, 64 runs (167 atoms): 1,915 to 5,042 s each on 4 vCPUs (AMD EPYC, Intel Xeon).", "r²SCAN relaxation, 128 runs (167 atoms): 102 to 1,306 s each on 16 vCPUs (AMD EPYC, Intel Xeon).", "HSE06 single point, 4 runs (167 atoms): 376 to 426 s each on 16 vCPUs (AMD EPYC)."]}